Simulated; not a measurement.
{"formula": "Ac2SiBr2", "space_group": "P-3m1", "property": "band gap", "method": {"name": "HSE06, without phonons or spin–orbit coupling, but for the values that name the coupling", "program": "dft", "known_error": "In our tests on 27 semiconductors to which it gave under 1 eV, HSE06 missed the measured gap by 0.2 eV on average."}, "notes": ["The change that spin–orbit coupling makes to the gap is from HSE06 made self-consistent with it."], "values": {"band_gap_eV": 0.85, "gap_type": "indirect", "valence_top_at": "Γ", "conduction_bottom_at": "M", "least_direct_gap_eV": 0.88, "least_direct_gap_at": "M", "band_gap_with_spin_orbit_eV": 0.8, "gap_type_with_spin_orbit": "direct, or nearly so", "least_direct_gap_with_spin_orbit_eV": 0.8}, "structure": {"cell": {"a": 4.62, "c": 9.758}, "sites": [["Ac", "2d", "1/3", "2/3", 0.1782], ["Si", "1a", 0, 0, 0], ["Br", "2d", "1/3", "2/3", 0.6403]], "relaxed_in": "r²SCAN+rVV10", "starting_structure": "a calculated one from the Alexandria database"}, "ground_state": {"method": "r²SCAN+rVV10", "program": "dft", "energy_above_hull_meV_per_atom": 0, "band_gap_eV": 0.62, "band_gap_with_spin_orbit_eV": 0.55, "magnetic_order": "none"}, "notes_on_the_results": {"notes": ["The remaining notes are on the crystal's structure and ground state.", "The crystal's relaxation began in space group C2/m with 5 atoms in the primitive cell, and ended within 0.03 Å of the higher symmetry of space group P-3m1."]}, "run_times": {"this_property": ["HSE06 single point with band energies, 2 runs (5 atoms): 8 s (24 k-points, bands at 2 k-points) and 27 s (108 k-points, bands at 4 k-points) on 16 vCPUs (AMD EPYC).", "HSE06+SOC single point with band energies (5 atoms, 24 k-points, bands at 2 k-points): 4.0 min on 32 vCPUs (Intel Xeon).", "Together these used 2.3 vCPU-hours."]}}